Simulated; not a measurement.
{"formula": "Ca2Mg2CuP3", "space_group": "P6_3/mmc", "property": "dielectric response", "method": {"name": "r²SCAN perturbation theory, at 0 K", "program": "dft", "known_error": "In our tests against measurements, in r²SCAN, electronic permittivities over 5, in transition metals' compounds, were typically 16% too high (12 crystals), and static ones under 20 in those compounds were 13% off (10, mostly measured at room temperature)."}, "notes": ["In our tests on crystals that have gaps under 1.5 eV and no Pb or Bi, the electronic permittivity was up to 40% off.", "Our six compounds of Cu had electronic permittivities 15 to 38% too high.", "The indices and the reflectance, at normal incidence, hold well below the gap and above the vibrations, and the polarisability is by Clausius and Mossotti's relation. A single permittivity is a mean over directions, and the single index and the reflectance follow from the mean electronic permittivity. The principal indices are listed lowest first, and the birefringence is their spread.", "Tensors have x along a and y in the plane of a and b, and a Born tensor is that of the atom at its site's listed position, with a row for each direction of the field. An element's sites are numbered in the structure's order.", "The listed frequencies are harmonic, at Γ and transverse, with each degenerate set given once. Stability away from Γ wasn't calculated."], "caution": "Some of these results are doubtful; see the notes after them.", "structure": {"cell": {"a": 4.142, "c": 21.77}, "sites": [["Ca", "4e", 0, 0, 0.1615], ["Mg", "4f", "1/3", "2/3", 0.543], ["Cu", "2c", "1/3", "2/3", 0.25], ["P", "2d", "1/3", "2/3", 0.75], ["P", "4f", "1/3", "2/3", 0.0796]], "relaxed_in": "r²SCAN", "starting_structure": "a calculated one, made by putting other elements into a structure from the Materials Project or the Crystallography Open Database and relaxing it with the learned potential PET-OMat"}, "values": {"static_permittivity": 15.3, "electronic_permittivity": 8.52, "ionic_permittivity": 6.74, "refractive_index": 2.92, "principal_refractive_indices": [2.831, 2.962, 2.962], "birefringence": 0.131, "reflectance_below_the_gap": 0.24, "electronic_polarisability_Å3_per_formula_unit": 27.6, "static_permittivity_tensor": [[14.4, 0, 0], [0, 14.4, 0], [0, 0, 17.0]], "electronic_permittivity_tensor": [[8.77, 0, 0], [0, 8.77, 0], [0, 0, 8.01]], "born_charges_e": [{"site": "Ca", "mean": 2.42, "tensor": [[2.28, 0, 0], [0, 2.28, 0], [0, 0, 2.68]]}, {"site": "Mg", "mean": 1.74}, {"site": "Cu", "mean": 0.35, "tensor": [[0.49, 0, 0], [0, 0.49, 0], [0, 0, 0.06]]}, {"site": "P1", "mean": -2.72, "tensor": [[-2.82, 0, 0], [0, -2.82, 0], [0, 0, -2.53]]}, {"site": "P2", "mean": -2.97, "tensor": [[-2.85, 0, 0], [0, -2.85, 0], [0, 0, -3.19]]}], "infrared_active_frequencies_cm-1": [99, 118, 172, 196, 212, 251, 334, 348], "permittivity_that_each_adds": [0.0, 0.05, 1.41, 0.05, 2.67, 1.03, 0.24, 1.29], "other_optical_frequencies_cm-1": [56, 63, 79, 96, 124, 140, 160, 165, 190, 191, 206, 246, 251, 269, 281, 283, 303, 304, 348, 354, 354, 364], "highest_polar_longitudinal_frequency_cm-1": 392}, "ground_state": {"method": "r²SCAN", "program": "dft", "energy_above_hull_meV_per_atom": 15, "magnetic_order": "none"}, "notes_on_the_results": {"notes": ["The k-mesh may be coarse for the vibrations. It wasn't refined further, since a small error in their forces would change the static permittivity by under 4%.", "Of the 6.74 that the ions add to the mean permittivity, 2.67 comes from the vibration at 212 cm⁻¹ (kinetic energy 53% Ca and 45% P), 1.41 from that at 172 cm⁻¹ (69% Ca and 16% Cu) and 1.29 from that at 348 cm⁻¹ (52% Mg and 48% P). The polar vibrations' mean frequency, weighted by what each adds and taken over inverse squares, is 220 cm⁻¹.", "The lowest optical vibration's kinetic energy is 48% Cu, 28% Ca and 22% P, and the highest one's 50% Mg and 49% P.", "The structure's symmetry forbids piezoelectricity.", "The remaining notes are on the crystal's structure and ground state.", "At its size, the gap in r²SCAN is typically 20 to 40% too narrow, by our tests, and can be under half the real one."]}, "run_times": {"this_property": ["r²SCAN DFPT Γ-point phonons, permittivity and Born charges with their ground state (16 atoms, 98 k-points, 588-point k-mesh for the density and further k-points of its own for the field's response): 2.2 min on 16 vCPUs (AMD EPYC)."]}}